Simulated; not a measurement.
{"formula": "Co3S4", "space_group": "Fd-3m", "property": "relaxed structure and ground state", "method": {"name": "PBE", "program": "dft", "in_general": "The crystal is relaxed with density functional theory in a plane-wave PAW code, using PBE, a GGA functional, with spin. DFT starts from a learned potential's guess (PET-MAD or PET-OMat) where that lies near the starting structure, and from the starting structure too where the guess goes far. A few collinear magnetic orders are tried wherever a moment survives, and the relaxation keeps the starting symmetry unless such an order lowers it. All this is at 0 K, for perfectly ordered crystals, without zero-point energy, spin–orbit coupling, a Hubbard U or long-range dispersion forces."}, "values": {"volume_Å3_per_atom": 14.33, "density_g_per_cm3": 5.05, "formation_energy_eV_per_atom": -0.45, "band_gap_eV": 0.0, "magnetic_order": "none"}, "structure": {"origin_choice": 2, "cell": {"a": 9.292}, "sites": [["Co", "8a", 0.125, 0.125, 0.125], ["Co", "16d", 0.5, 0.5, 0.5], ["S", "32e", 0.2572, 0.2572, 0.2572]], "relaxed_in": "PBE", "starting_structure": "a measured one from the Crystallography Open Database", "before_relaxation": {"space_group": "Fd-3m", "origin_choice": 2, "cell": {"a": 9.401}, "sites": [["Co", "8a", 0.125, 0.125, 0.125], ["Co", "16d", 0.5, 0.5, 0.5], ["S", "32e", 0.26, 0.26, 0.26]]}}, "measured": ["Measured at an unlisted temperature: a = 9.401 Å (Lundqvist and Westgren, Zeitschrift für anorganische und allgemeine Chemie, 1938; COD 1011005). Cells that old were often given in kX units, and so may be 0.2% too short. The relaxed volume is 3.4% smaller. In the measured cell, the relaxed fractional coordinates put every atom within 0.05 Å of its measured place."], "notes_on_the_results": {"notes": ["Relaxed Co₃S₄: space group Fd-3m, 14 atoms in the primitive cell, 14.33 Å³ per atom, 5.05 g/cm³", "Neighbours: Co1 has 4 S at 2.13 Å [CoS₄ tetrahedron]. Co2 has 6 S at 2.26 Å [CoS₆ octahedron, angles 87 to 93°]. S has 4 Co (1 at 2.13 and 3 at 2.26 Å). The shortest Co–Co distance is 3.29 Å.", "Formation energy: −0.450 eV per atom, from ferromagnetic hcp Co (space group P6_3/mmc) and orthorhombic S₈ (space group Fddd).", "Magnetism: no moments. No lower state came from starting with parallel or opposed spins.", "Band gap (PBE): none, so it is a metal. The density of states at the Fermi level, averaged over about 0.1 eV, is 0.79 per eV per atom."]}, "run_times": {"this_calculation": ["PBE single point, 16 runs (14 atoms): from 5 s (5×5×5 k-mesh, spin-polarised, light settings) to 35 s (432 k-points, spin-polarised) on 4 vCPUs, summing to 3.4 min.", "PBE single point, 5 runs (28 atoms, 108 k-points, spin-polarised, light settings): 8 to 22 s each on 16 vCPUs (AMD EPYC), summing to 65 s.", "PBE relaxation (14 atoms, 6×6×6 k-mesh, 5 steps): 8 s on 4 vCPUs (AMD EPYC).", "PBE relaxation, 4 runs (14 atoms, 6×6×6 k-mesh, spin-polarised): from 8 s to 31 s (both of those: 8 steps) on 16 vCPUs (AMD EPYC), summing to 60 s.", "PBE single point with band energies (14 atoms, 6×6×6 k-mesh, bands at 45 k-points): 10 s on 4 vCPUs (Intel Xeon).", "Together these used 48 vCPU-minutes."]}}